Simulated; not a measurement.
{"formula": "Zr3Ga2", "space_group": "P4/mbm", "property": "electron–phonon coupling and superconductivity", "method": {"name": "An attempt at harmonic phonons and their coupling to the electrons by linear response in r²SCAN, without spin–orbit coupling, and then at the isotropic Eliashberg equations, with an assumed μ* of 0.13, the conventional value (arXiv:cond-mat/9604124), which we take at the phonons' root mean square energy", "program": "dft", "known_error": "In our tests on 39 superconductors it gave 0.3 to 5.5 times the measured transition temperature, and typically 1.3 times, on 20 its λ was typically 1.5 times the value inferred from experiment, and a few metals that hardly superconduct, or don't, got transitions of up to 12 K."}, "notes": ["Spin fluctuations are left out, and if they are strong here they would lower the transition, or remove it.", "The remaining notes are on the crystal's structure and ground state.", "r²SCAN can give a metal moments that are too large, or that the real one lacks, and can choose the wrong order."], "caution": "Some of these results are doubtful; see the notes after them.", "values": {"electron_phonon_coupling_lambda": null, "superconducting_temperature_K": null}, "structure": {"cell": {"a": 7.325, "c": 3.726}, "sites": [["Zr", "2a", 0, 0, 0], ["Zr", "4h", 0.1768, 0.6768, 0.5], ["Ga", "4g", 0.3779, 0.8779, 0]], "relaxed_in": "r²SCAN", "starting_structure": "a measured one from the Crystallography Open Database"}, "ground_state": {"method": "r²SCAN", "program": "dft", "energy_above_hull_meV_per_atom": 0, "magnetic_order": "antiferromagnetic"}, "notes_on_the_results": {"notes": ["No value is given. The ground state has moments, which a run in PBEsol didn't keep, and this calculation is of the crystal without them.", "The run's numbers follow all the same. They may be far off.", "The DFT code relaxed the crystal again in r²SCAN, where its volume is 0.3% smaller. Linear response gave its harmonic phonons and their coupling to the electrons, on a mesh that stands for a supercell 13 Å wide. The electrons' smearing of 0.4 eV, with which the phonons were calculated, can hide a weak charge-density wave. For the sums over the Fermi surface, the phonons and their coupling were interpolated onto a much denser mesh.", "Coupling: λ = 0.63, with 1.00 states per eV per atom at r²SCAN's Fermi level. The phonons that couple have a logarithmic mean of 13.1 meV and a root mean square of 15.3 meV, so λ⟨ω²⟩ = 148 meV². That product goes inversely as the mass of the atoms that move, so it weighs light atoms most, and compares the strength of scattering only between crystals of like masses. The highest phonon is 31.4 meV.", "Phonons under 13.4 meV give half of λ. By wavevector, the 37% of the zone that couples most strongly gives half. The three lowest of the 30 branches give 34%. By the atoms that move, Zr gives 0.45 and Ga gives 0.17.", "Transition: the isotropic Eliashberg equations give 2.6 K with an assumed repulsion of μ* = 0.13 at the phonons' root mean square energy, 3.7 K with 0.10 and 1.7 K with 0.16. McMillan's formula gives 2.9 K, and Allen and Dynes's 2.9 K.", "The anisotropic equations, which let the gap vary over the Fermi surface as it can in a clean crystal, and follow the density of states away from the Fermi level, give 3.0 K. At a quarter of that temperature, the middle 90% of the states at the Fermi level have gaps of 0.32 to 0.57 meV, a spread of 57% of their mean.", "The coupling makes the electrons 1 + λ = 1.63 times as heavy, and with that their heat capacity over the temperature is γ = 19.25 mJ/(mol K²) per formula unit. The bands alone give a plasma energy of E = 3.6 eV and a Fermi speed of v = 0.32 × 10⁶ m/s, in the mean over directions. Without defects, the London penetration depth is then ħc√(1 + λ)/E = 69 nm. Mitrović's fit gives a superconducting gap of Δ = 0.402 meV for the isotropic transition, and so a coherence length of ħv/(πΔ(1 + λ)) = 101 nm.", "With an eighth of the points on the mesh for the Fermi surface, λ comes out within 1%, and the transition within 0.1 K. The full mesh's density of states is within 3% of the converged one. The phonons' own mesh wasn't refined. At q = (0.5, 0, 0) and q = (0.5, 0, 0.5) in the reciprocal axes of the cell that is given, where a distortion would double the primitive cell, the phonons are merely interpolated, so an instability there could be missed."]}, "run_times": {"this_property": ["r²SCAN single point, 2 runs (10 atoms): 7 s (48 k-points) and 17 s (448 k-points) on 4 vCPUs (Intel Xeon).", "r²SCAN relaxation (10 atoms, 180 k-points, 5 steps): 28 s on 4 vCPUs (Intel Xeon).", "r²SCAN DFPT electron–phonon coupling with its ground state, Boltzmann resistivity and Eliashberg equations (10 atoms, 216 k-points, 8-point q-mesh, 4,096-point fine k- and q-mesh): 39 min on 60 vCPUs (Intel Xeon).", "Together these used 39 vCPU-hours."]}}